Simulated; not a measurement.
{"formula": "Hf4CTe5", "space_group": "C2/m", "property": "plasma frequency and Fermi velocity", "method": {"name": "r²SCAN", "program": "The DFT code and BoltzTraP2 26.3.1", "known_error": "In our tests on 28 metals, its plasma frequencies missed the measured ones by 13% in the median and were mostly too high, most of all in the magnets Fe and FeSn, at 1.7 and 2.6 times the measured."}, "notes": ["BoltzTraP2 interpolated the bands from 685 irreducible k-points. The sums over the Fermi surface are at 300 K, without spin–orbit coupling. The plasma frequency is Drude's, unscreened. All electrons are taken to have one mean free path λ, which isn't calculated. Correlations that make electrons heavier are left out."], "structure": {"cell": {"a": 17.436, "b": 3.718, "c": 7.866, "beta": 102.23}, "sites": [["Hf", "4i", 0.133, 0, 0.0654], ["Hf", "4i", 0.4987, 0, 0.2012], ["C", "2a", 0, 0, 0], ["Te", "2c", 0, 0, 0.5], ["Te", "4i", 0.3303, 0, 0.1804], ["Te", "4i", 0.336, 0, 0.6584]], "relaxed_in": "r²SCAN", "starting_structure": "a calculated one from the Alexandria database"}, "values": {"plasma_frequency_eV": 2.59, "rms_fermi_velocity_1e5_m_per_s": 3.72, "resistivity_times_mean_free_path_1e-16_ohm_m2": 29.2, "lowest_plasma_frequency_eV": 1.42, "highest_plasma_frequency_eV": 3.67, "resistivity_times_mean_free_path_along_best_axis_1e-16_ohm_m2": 15.5, "resistivity_times_mean_free_path_along_worst_axis_1e-16_ohm_m2": 89.1}, "ground_state": {"method": "r²SCAN", "program": "dft", "energy_above_hull_meV_per_atom": 101, "magnetic_order": "none"}, "notes_on_the_results": {"notes": ["The plasma frequency is 3.67 eV along b, 2.15 at 13° from c and 1.42 at 13° from the normal to the bc plane, with a root mean square of 2.59. On their own k-mesh, these sums have 0.46 states per eV and atom at the Fermi level.", "The resistivity times λ is 15.5 × 10⁻¹⁶ Ω m² along b, 37.4 at 12° from c and 89.1 at 12° from the normal to the bc plane, with a harmonic mean of 29.2."]}, "run_times": {"this_property": ["r²SCAN single point with band energies, 5 runs (10 atoms, 192 k-points): from 8 s (bands at 104 k-points) to 38 s (bands at 320 k-points) on 16 vCPUs, summing to 1.7 min.", "BoltzTraP2, band interpolation and Boltzmann transport, 3 runs (10 atoms, 6 bands): from 3 s (104 irreducible k-points) to 4 s (685 irreducible k-points) on 4 vCPUs (Intel Xeon), summing to 10 s.", "Together these used 28 vCPU-minutes."]}}